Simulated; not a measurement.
{"title": "Selective deposition: binding and first reactions of TiBr₄ [titanium tetrabromide] on amorphous SiO₂ with 4.1 OH per nm²", "notation": "A star marks what is bound to the surface.", "series": [{"series": "Selective deposition: TiBr₄ [titanium tetrabromide] on each surface", "what_changes": "the surface"}, {"series": "Selective deposition: each precursor on amorphous SiO₂ with 4.1 OH per nm²", "what_changes": "the precursor"}], "method": {"slab": "The slab was cut from a glass that the learned potential PET-MAD-S 1.6 quenched from the melt, and that r²SCAN+rVV10 relaxed to zero stress. Its lower part is held, and the cut bonds there are capped with H or OH. That potential chose which silanols to condense, and annealed the top, and r²SCAN+rVV10 then chose among several forms. For this record DFT relaxed all but the 34 held atoms of the slab's 101 (Si₂₉H₁₂O₆₀), in a periodic cell of 12.05 by 12.04 Å at 91° (1.45 nm²) that is 30 Å high.", "dft": "Plane-wave PAW DFT in our DFT code, with a cutoff of 540 eV (around which the plane waves fade out), the Γ point alone, Gaussian smearing of 0.01 eV and a dipole correction. Each gas is one molecule in a box, at the same cutoff. Structures were converged on r²SCAN+rVV10's own forces, to 0.03 eV/Å unless a doubt says otherwise, by our optimiser, in which a learned potential only chooses the next point. Each energy is then a single point with a search for lower electronic states, magnetic ones included. The values in HSE06-D3(BJ), optB88-vdW, rev-vdW-DF2 and ωB97M-V are such single points on r²SCAN+rVV10's structures, and not those methods' own minima or saddles. VASP 6.6.1 repeated r²SCAN+rVV10's single points, with its own PAW datasets and a cutoff of 600 eV.", "search_for_poses": "Poses of the whole molecule were proposed by the learned potential PET-MAD-S 1.6.0 and another learned potential, from 208 starts and by brief heating. DFT relaxed 7 of the lowest. The bound state is the lowest that stayed whole, of those and of the reactions' own starts, and a lower one may exist.", "search_for_reactions": "The sorts of reaction were chosen by rule, from the molecule's groups and the face's sites. Each was searched with the potential PET-MAD (PET-MAD-S 1.6, learned from r²SCAN without spin), with D3(BJ) added, from many docked starts at a few sites of each kind and from the lowest poses, by climbing from half-made bonds and by driving them. A second search with a learned potential proposed further paths. DFT followed the likeliest paths of the likeliest sorts, going by their tops and by how firmly their products are held. A product is its own path's, and a lower one may lie at another site. A saddle has a negative curvature in DFT, and was followed down on both sides. No barrier was searched for between the gas, the bound state and a path's own start, unless its outcome or doubts say so. A lower path, or another reaction altogether, may exist.", "warnings": "The optimiser's points go through the program's interface for dynamics, which can warn of a trajectory's energy whenever the search jumps to an unrelated structure. A real change of electronic state at a given structure shows against its single point, and is then listed as a doubt.", "states": "All of these are r²SCAN+rVV10's, unless a key names another method. An atom's number is its place in the cell, and a bonded neighbour is any atom within about 1.3 times the sum of the covalent radii, which at a saddle can be a mere contact. Energies count from the surface before the step, with any arriving gas far away. An imaginary wavenumber is from DFT's curvature along a direction that the optimiser's model gave, so its size is a lower limit. A slab's gap and edges are those of the whole thin slab at its k-points, surface states and underside included, so they aren't the material's own. Where a molecule has no bound empty level, its LUMO is a state of its box. The dipole is the whole cell's, and is positive where its positive end is on top. Lists of vibrations hold the other atoms still, and so can give a smaller imaginary one. Positions are those of the molecule and the atoms that hold it, with the vacuum along +z."}, "known_errors": ["This method's transition states missed our check against measurements: r²SCAN+rVV10 put 18 of 19, mostly of small molecules on silicon and metals, lower against the gas than experiments do, and was off by 0.38 eV on average (76% of their mean size, or 3.7 decades in a rate at 250 °C), and rev-vdW-DF2 by 0.30 eV (59%). A second check judged r²SCAN+rVV10's mean errors by pass marks that we fixed beforehand. Its measurements are mostly of small molecules, and its desorptions mostly of weakly bound ones, near 200 K. The 55 free-energy barriers to desorption from metals were 22% off, mostly too high, which passes, but is no better than guessing one value for all (rev-vdW-DF2 was 30% off, mostly too low, and misses). Without Au and Ag r²SCAN+rVV10's error is 32%, which would miss. The 31 on bare oxides and graphite were 18% off, which passes (rev-vdW-DF2 was 29% off, and misses). The 20 prefactors of desorption were 1.5 decades off, mostly too high, which only just passes, but is no better than guessing one value for all. The 16 free-energy barriers to a first reaction on metals were 26% off, mostly too low, which misses (rev-vdW-DF2 was 26% off, mostly too low, and misses). The 14 free-energy barriers to a layer's decomposition on metals were 51% off, mostly too high, which misses, and is no better than guessing one value for all (rev-vdW-DF2 was 50% off, and misses). The worst was four times too high, in a perfect layer that left its fragments no free site, and 3 more layers gave no value. The 10 chances that a precursor reacts at a collision were 4.2 decades off, too high in 8, which misses, and is no better than guessing one value for all (rev-vdW-DF2 was 4.0 decades off, too high in 8, and misses). About half of those references are our estimates from the dose that saturates a face, whereas the calculation is for its best site. The 12 chances that H₂ or CH₄ reacts at a collision with a metal were 1.6 decades off, too high in 12, which passes (rev-vdW-DF2 was 1.0 decades off, too high in 10, and passes). The 43 full layers' densities were 27% off, which misses. On metals the outcome was right for 42 of 43 molecules that react on heating, and 18 of 27 that leave whole, which misses. Another 5 of its slowest cases hadn't ended. No rate was checked for a precursor of Mo, Ru or Hf, on a native oxide, or for any precursor on a layer.", "In r²SCAN+rVV10, 39 bound states moved by 0.02 eV on average (1% of the binding), and by 0.2 eV at most. The tops of 34 fastest reactions moved by 0.11 eV (11% of the barrier): four were lower by 0.1 to 0.5 eV, and three were higher, the worst by 0.8 and 1.2 eV. Once a slower reaction's top fell by 0.5 eV, which made it the fastest. Both searches share their potentials and their rules for sites, so they can miss the same path.", "Outside the rates, energies are electronic ones, extrapolated to no smearing, with no zero-point, thermal or entropy terms and no spin–orbit coupling. They hold for this slab and coverage, and the slab's size wasn't varied for this case.", "The face is one ideal slab, without steps, defects or impurities other than any that its description names, and it carries one such molecule in each cell.", "These are calculated steps on ideal slabs, and no forecast of whether or where a film grows, even where the methods agree. A rule that we built on such steps called 22 of 50 published cases of selective deposition rightly (44%), where always saying “no selectivity” gets 25.", "The SiO₂ slab isn't in its lowest form. The values here count from the slab as it was prepared, unless they say otherwise."], "doubts": ["This is one patch of 1.5 nm² of one glass, whose sites differ from each other and from other patches'. It has strained small rings, and hollows about 5 Å deep."], "binding": {"reference": "The binding counts from another form of the surface, 0.02 eV below the prepared one in r²SCAN+rVV10, which was met in this search, so that the surface's own rearrangement isn't taken for binding. “The surface alone” below is that form, whose levels and dipole can differ from the prepared one's.", "value": {"quantity": "adsorption energy, which is negative where it binds. With its sign turned it's the barrier to desorption, if none lies in the way of adsorption", "eV": {"r²SCAN+rVV10": -0.75, "HSE06-D3(BJ)": -0.87, "optB88-vdW": -0.76, "rev-vdW-DF2": -0.59, "ωB97M-V": -0.75, "r²SCAN+rVV10 in VASP": -0.76}, "agreement": "The slab's 5 methods with dispersion agree on the sign, and span 0.28 eV, or 37% of r²SCAN+rVV10's value."}, "relaxed_poses_above_the_lowest_in_r²SCAN+rVV10_eV": "0.00, 0.07, 0.07, 0.07, 0.07, 0.13, 0.13. These are the relaxations' own energies, before any search for a lower magnetic state.", "shortest_distances_Å": {"its Ti to the face's O": 2.2, "its Br to the face's H": 2.41}, "its_most_stretched_bond": "Ti–Br, by 5%", "states": {"the surface alone": {"bonded_neighbours_Å": {"H93": "O92 0.96", "O100": "H101 0.97, Si79 1.61"}, "bader_charges_e": {"H93": 0.61, "O100": -1.47}, "gap_eV": {"r²SCAN+rVV10": 6.18, "HSE06-D3(BJ)": 7.31}, "band_edges_from_the_vacuum_eV": {"r²SCAN+rVV10": {"highest_filled": -7.92, "lowest_empty": -1.74}, "HSE06-D3(BJ)": {"highest_filled": -8.86, "lowest_empty": -1.55}}, "dipole_e_Å": -0.35}, "the free molecule": {"bonded_neighbours_Å": {"Ti102": "Br104 2.32, Br105 2.32, Br106 2.32, Br103 2.32", "Br103": "Ti102 2.32", "Br106": "Ti102 2.32"}, "bader_charges_e": {"Ti102": 1.87, "Br103": -0.47, "Br106": -0.47}, "homo_lumo_gap_eV": {"r²SCAN+rVV10": 3.4, "HSE06-D3(BJ)": 4.3}}, "the bound molecule": {"bonded_neighbours_Å": {"H93": "O92 0.97", "O100": "H101 1.00, Si79 1.66, Ti102 2.20", "Ti102": "O100 2.20, Br105 2.33, Br104 2.35, Br103 2.37, Br106 2.44", "Br103": "Ti102 2.37", "Br106": "Ti102 2.44"}, "bader_charges_e": {"H93": 0.61, "O100": -1.49, "Ti102": 1.95, "Br103": -0.48, "Br106": -0.56, "sum over the atoms from the gas": 0.0}, "gap_eV": {"r²SCAN+rVV10": 2.71, "HSE06-D3(BJ)": 3.64}, "dipole_e_Å": -0.73}}, "vibrations": {"method": "r²SCAN+rVV10, harmonic, with imaginary wavenumbers written as negative", "moving_atoms": "HBr4OTi", "zero_point_energy_less_the_reactants_eV": 0.01, "wavenumbers_per_cm": [3112, 1255, 766, 695, 428, 379, 350, 321, 260, 205, 123, 111, 106, 90, 78, 56, 53, 41, 26, 24, 12]}, "positions_Å": "Si79 -0.84 6.63 14.87; O92 -0.71 0.68 15.75; H93 -0.79 1.38 16.41; O100 -0.94 5.40 15.97; H101 -1.88 5.08 16.01; Ti102 0.28 4.64 17.64; Br103 1.99 4.56 16.01; Br104 1.49 3.49 19.30; Br105 0.04 6.69 18.71; Br106 -1.64 3.14 17.83"}, "reactions": [{"sort": "exchange of its Br with the face's O–H", "equation": "O–H* + TiBr₄ → O–TiBr₃* + HBr", "reacting_bonds": {"where_the_path's_search_began": "at an OH bonded to one Si, with the proton of a neighbour, an OH bonded to one Si", "bonds_to_form": ["H97–Br103", "Ti102–O98"], "bonds_to_break": ["O96–H97"], "pairs_that_the_search_drew_together": ["H99–O96"], "bonds_free_to_break_or_stay": ["Ti102–Br103", "O98–H99"]}, "outcome": "One saddle was found on the path. At the path's start a proton had already moved. Driven back in DFT, that met no clear barrier. Another proposed path has a saddle 0.15 eV lower in r²SCAN+rVV10, but was passed over, as its product was poorer or its other stages higher or not found. The product has a lower form, which DFT relaxed from another start, and the way to it wasn't calculated.", "doubts": ["Some of these results are doubtful; see the notes after them."], "reference": "Its energies count from the prepared surface, unlike the binding's. A barrier from the bound molecule, and the rates, take each state from its own form of the surface, and the plain difference of the two states' energies is 0.02 eV larger.", "values": [{"quantity": "barrier, from the bound molecule to the highest saddle", "eV": {"r²SCAN+rVV10": 0.52, "HSE06-D3(BJ)": 0.54, "optB88-vdW": 0.52, "rev-vdW-DF2": 0.49, "ωB97M-V": 0.58, "r²SCAN+rVV10 in VASP": 0.52}, "agreement": "The slab's 5 methods with dispersion span 0.09 eV, or 17% of r²SCAN+rVV10's value."}, {"quantity": "energy of the highest saddle, from the reactants apart", "eV": {"r²SCAN+rVV10": -0.23, "HSE06-D3(BJ)": -0.33, "optB88-vdW": -0.24, "rev-vdW-DF2": -0.1, "ωB97M-V": -0.17, "r²SCAN+rVV10 in VASP": -0.24}, "agreement": "The slab's 5 methods with dispersion agree on the sign, and span 0.23 eV, or 100% of r²SCAN+rVV10's value."}, {"quantity": "reaction energy with all the products on the surface, from the reactants apart", "eV": {"r²SCAN+rVV10": -0.35, "HSE06-D3(BJ)": -0.52, "optB88-vdW": -0.49, "rev-vdW-DF2": -0.28, "ωB97M-V": -0.4, "r²SCAN+rVV10 in VASP": -0.36}, "agreement": "The slab's 5 methods with dispersion agree on the sign, and span 0.24 eV, or 69% of r²SCAN+rVV10's value."}, {"quantity": "reaction energy with the by-product in the gas, from the reactants apart", "eV": {"r²SCAN+rVV10": -0.01, "HSE06-D3(BJ)": -0.18, "optB88-vdW": -0.16, "rev-vdW-DF2": 0.0, "ωB97M-V": -0.14, "r²SCAN+rVV10 in VASP": -0.02}, "agreement": "The slab's 5 methods with dispersion span 0.18 eV."}, {"quantity": "the same, with the product in its settled form", "eV": {"r²SCAN+rVV10": -0.21, "HSE06-D3(BJ)": -0.39, "optB88-vdW": -0.34, "rev-vdW-DF2": -0.13, "ωB97M-V": -0.4, "r²SCAN+rVV10 in VASP": -0.21}, "agreement": "The slab's 5 methods with dispersion agree on the sign, and span 0.27 eV, or 129% of r²SCAN+rVV10's value."}, {"quantity": "desorption energy of the by-product, which includes the surface's relaxation afterwards, with no barrier searched for", "eV": {"r²SCAN+rVV10": 0.34, "HSE06-D3(BJ)": 0.35, "optB88-vdW": 0.33, "rev-vdW-DF2": 0.29, "ωB97M-V": 0.26, "r²SCAN+rVV10 in VASP": 0.34}, "agreement": "The slab's 5 methods with dispersion agree on the sign, and span 0.09 eV, or 26% of r²SCAN+rVV10's value."}], "states": [{"state": "the path's start", "is": "a minimum", "energy_eV": -0.24, "lengths_Å": {"H97–Br103": 1.99, "Ti102–O98": 1.89, "O96–H97": 1.04, "H99–O96": 1.03, "Ti102–Br103": 2.89, "O98–H99": 1.48}, "bonded_neighbours_Å": {"O96": "H99 1.03, H97 1.04, Si72 1.68", "H97": "O96 1.04", "O98": "Si74 1.63, Ti102 1.89", "H99": "O96 1.03", "Ti102": "O98 1.89, Br104 2.34, Br106 2.34, Br105 2.35, Br103 2.89", "Br103": "Ti102 2.89"}, "bader_charges_e": {"O96": -1.43, "H97": 0.61, "O98": -1.46, "H99": 0.68, "Ti102": 1.99, "Br103": -0.65, "sum over the atoms from the gas": -0.05}, "gap_eV": {"r²SCAN+rVV10": 2.62, "HSE06-D3(BJ)": 3.55}, "dipole_e_Å": -0.99}, {"state": "the saddle", "is": "a saddle", "energy_eV": -0.23, "lengths_Å": {"H97–Br103": 1.86, "Ti102–O98": 1.85, "O96–H97": 1.09, "H99–O96": 1.0, "Ti102–Br103": 3.18, "O98–H99": 1.61}, "angles_deg": {"O96–H97–Br103": 164, "Ti102–Br103–H97": 79, "Br103–Ti102–O98": 74, "H99–O98–Ti102": 118}, "imaginary_wavenumber_per_cm": 14, "bonded_neighbours_Å": {"O96": "H99 1.00, H97 1.09, Si72 1.68", "H97": "O96 1.09, Br103 1.86", "O98": "Si74 1.63, Ti102 1.85", "H99": "O96 1.00", "Ti102": "O98 1.85, Br105 2.33, Br104 2.33, Br106 2.33", "Br103": "H97 1.86"}, "bader_charges_e": {"O96": -1.42, "H97": 0.58, "O98": -1.44, "H99": 0.68, "Ti102": 1.99, "Br103": -0.64}, "gap_eV": {"r²SCAN+rVV10": 2.71, "HSE06-D3(BJ)": 3.64}, "dipole_e_Å": -0.93}, {"state": "the path's end", "is": "a minimum", "energy_eV": -0.35, "lengths_Å": {"H97–Br103": 1.47, "Ti102–O98": 1.81, "O96–H97": 1.69, "H99–O96": 0.97, "Ti102–Br103": 4.5, "O98–H99": 1.78}, "bonded_neighbours_Å": {"O96": "H99 0.97, Si72 1.63", "H97": "Br103 1.47", "O98": "Si74 1.64, Ti102 1.81", "H99": "O96 0.97", "Ti102": "O98 1.81, Br104 2.32, Br106 2.32, Br105 2.33", "Br103": "H97 1.47"}, "bader_charges_e": {"O96": -1.45, "H97": 0.29, "O98": -1.4, "H99": 0.64, "Ti102": 1.99, "Br103": -0.31}, "gap_eV": {"r²SCAN+rVV10": 3.42, "HSE06-D3(BJ)": 4.34}, "dipole_e_Å": -0.57}, {"state": "the surface after the step", "is": "a minimum", "lengths_Å": {"Ti102–O98": 1.81, "H99–O96": 0.97, "O98–H99": 1.78}, "bonded_neighbours_Å": {"O96": "H99 0.97, Si72 1.62", "O98": "Si74 1.64, Ti102 1.81", "H99": "O96 0.97", "Ti102": "O98 1.81, Br104 2.32, Br106 2.32, Br105 2.33"}, "bader_charges_e": {"O96": -1.48, "O98": -1.4, "H99": 0.64, "Ti102": 1.99}, "gap_eV": {"r²SCAN+rVV10": 3.43, "HSE06-D3(BJ)": 4.35}, "band_edges_from_the_vacuum_eV": {"r²SCAN+rVV10": {"highest_filled": -7.9, "lowest_empty": -4.47}, "HSE06-D3(BJ)": {"highest_filled": -8.39, "lowest_empty": -4.04}}, "dipole_e_Å": -0.55}, {"state": "the leaving gas", "is": "a molecule of HBr", "lengths_Å": {"H97–Br103": 1.42}, "bonded_neighbours_Å": {"H97": "Br103 1.42", "Br103": "H97 1.42"}, "bader_charges_e": {"H97": 0.13, "Br103": -0.13}, "homo_lumo_gap_eV": {"r²SCAN+rVV10": 6.8, "HSE06-D3(BJ)": 7.32}}, {"state": "the settled product", "bonded_neighbours_Å": {"O96": "Si72 1.62, Ti102 1.76", "O98": "H99 0.96, Si74 1.64, Ti102 2.44", "H99": "O98 0.96", "Ti102": "O96 1.76, O98 2.44, Br105 2.37, Br104 2.37, Br106 2.38"}, "bader_charges_e": {"O96": -1.36, "O98": -1.45, "H99": 0.63, "Ti102": 2.05}, "gap_eV": {"r²SCAN+rVV10": 3.0, "HSE06-D3(BJ)": 3.93}, "dipole_e_Å": -0.53}], "vibrations_at_its_top": {"method": "r²SCAN+rVV10, harmonic, with imaginary wavenumbers written as negative", "moving_atoms": "H2Br4O2Ti", "zero_point_energy_less_the_reactants_eV": -0.08, "wavenumbers_per_cm": [3083, 1813, 1498, 910, 828, 790, 712, 668, 462, 403, 374, 332, 306, 288, 202, 166, 117, 102, 98, 77, 62, 51, 45, 40, 21, 14, -9]}, "positions_Å": {"the saddle": "Si72 8.25 6.42 14.73; Si74 7.31 1.83 14.80; O96 8.16 4.99 15.60; H97 8.87 4.62 16.34; O98 7.06 2.79 16.09; H99 7.45 4.28 15.62; Ti102 6.81 2.48 17.90; Br103 9.78 3.60 17.61; Br104 6.61 4.41 19.20; Br105 4.62 1.68 17.87; Br106 7.97 0.63 18.73", "the surface after the step": "Si72 8.28 6.33 14.70; Si74 7.38 1.85 14.82; O96 8.56 4.95 15.50; O98 7.04 2.80 16.11; H99 7.86 4.35 15.79; Ti102 5.48 3.06 17.00; Br104 5.72 5.02 18.21; Br105 3.79 3.31 15.42; Br106 5.04 1.24 18.39"}, "notes_on_the_results": {"doubts": ["At the path's start Ti102–Br103 parted already. No saddle was located for that, and one may lie higher."]}}], "rates": {"about": "Rates are by transition-state theory, from each named method's energies on r²SCAN+rVV10's structures, with a value for each temperature. The spread is the range of the methods' logarithms. rev-vdW-DF2 and optB88-vdW are close kin, so their agreement shows little. Gases are ideal, with their translation, rigid rotation, symmetry number and spin. Calculated vibrations are r²SCAN+rVV10's harmonic ones, of the whole molecule and of the surface's light atoms that it engages. A small imaginary one counts as real, and any under 50 cm⁻¹ is raised to that. Every site is taken to cover 0.2 nm², to match the calculated one, to ignore its neighbours and to trap each molecule that strikes it while it's empty. Desorption follows from that by detailed balance. “At once” marks a constant over kT/h, about 10¹³ s⁻¹, where this theory fails and no spread is given. A reaction's rate is how fast an unreacted site is converted for good, if that were its only reaction. A product can fall back until its by-product leaves, or until a further step uses it up, which is assumed to take a second. Only the time that a site spends unreacted is counted, so a rate can exceed that step's. The rate includes the wait for a molecule, so it can't exceed the collisions, and methods that all reach that limit may still differ on the barrier. Tunnelling, other conformers and a weakly bound molecule's free gliding are left out, so the spread isn't the whole error. These are single steps on an ideal face, and not rates of growth.", "celsius": [150, 250, 350, 450], "gas_pressure_Pa": 10, "log10_collisions_with_a_site_per_second": [4.1, 4.1, 4.0, 4.0], "the_whole_molecule": {"vibrations": "calculated", "entropy_of_adsorption_J_per_mol_K_at_250_C_and_1_bar": -183, "desorption": {"log10_prefactor_per_second_at_250_C": 17.4, "arrhenius_activation_energy_eV_at_250_C": {"r²SCAN+rVV10": 0.66, "rev-vdW-DF2": 0.49, "optB88-vdW": 0.66, "HSE06-D3(BJ)": 0.77, "ωB97M-V": 0.66}, "log10_rate_constant_per_second": {"r²SCAN+rVV10": [9.6, 11.1, 12.1, 12.8], "rev-vdW-DF2": [11.6, 12.7, "at once", "at once"], "optB88-vdW": [9.5, 11.0, 12.0, 12.7], "HSE06-D3(BJ)": [8.2, 10.0, 11.1, 12.0], "ωB97M-V": [9.6, 11.1, 12.1, 12.8], "spread": [3.4, 2.7, null, null]}}, "log10_share_of_sites_taken_if_it_did_not_react": {"r²SCAN+rVV10": [-5.4, -7.0, -8.0, -8.8], "rev-vdW-DF2": [-7.4, -8.6, -9.4, -9.9], "optB88-vdW": [-5.4, -6.9, -8.0, -8.7], "HSE06-D3(BJ)": [-4.1, -5.9, -7.1, -8.0], "ωB97M-V": [-5.5, -7.0, -8.1, -8.8], "spread": [3.3, 2.7, 2.3, 1.9]}}, "reactions": [{"equation": "O–H* + TiBr₄ → O–TiBr₃* + HBr", "vibrations": "calculated", "over_its_transition_state_from_the_bound_molecule": {"log10_prefactor_per_second_at_250_C": 12.5, "arrhenius_activation_energy_eV_at_250_C": {"r²SCAN+rVV10": 0.42, "rev-vdW-DF2": 0.39, "optB88-vdW": 0.43, "HSE06-D3(BJ)": 0.44, "ωB97M-V": 0.49}, "log10_rate_constant_per_second": {"r²SCAN+rVV10": [7.4, 8.4, 9.0, 9.5], "rev-vdW-DF2": [7.8, 8.7, 9.3, 9.7], "optB88-vdW": [7.4, 8.4, 9.0, 9.5], "HSE06-D3(BJ)": [7.2, 8.2, 8.9, 9.4], "ωB97M-V": [6.7, 7.8, 8.5, 9.1], "spread": [1.1, 0.9, 0.8, 0.6]}}, "log10_reverse_rate_constant_per_second": {"r²SCAN+rVV10": [10.1, 10.4, 10.6, 10.7], "rev-vdW-DF2": [9.3, 9.7, 10.0, 10.2], "optB88-vdW": [8.5, 9.0, 9.4, 9.7], "HSE06-D3(BJ)": [9.2, 9.6, 9.9, 10.1], "ωB97M-V": [8.7, 9.3, 9.6, 9.9], "spread": [1.6, 1.4, 1.2, 1.0]}, "desorption_of_its_by_product": {"log10_prefactor_per_second_at_250_C": 15.1, "arrhenius_activation_energy_eV_at_250_C": {"r²SCAN+rVV10": 0.27, "optB88-vdW": 0.26, "HSE06-D3(BJ)": 0.27}, "log10_rate_constant_per_second": {"r²SCAN+rVV10": [12.0, 12.6, 13.0, "at once"], "rev-vdW-DF2": [12.6, "at once", "at once", "at once"], "optB88-vdW": [12.1, 12.7, 13.1, "at once"], "HSE06-D3(BJ)": [11.9, 12.5, 12.9, "at once"], "ωB97M-V": ["at once", "at once", "at once", "at once"]}}, "log10_chance_that_a_colliding_molecule_reacts_before_it_leaves": {"r²SCAN+rVV10": [-2.2, -2.7, -3.0, -3.3], "rev-vdW-DF2": [-3.8, -4.0, -4.1, -4.2], "optB88-vdW": [-2.1, -2.7, -3.0, -3.2], "HSE06-D3(BJ)": [-1.0, -1.8, -2.2, -2.6], "ωB97M-V": [-2.9, -3.3, -3.6, -3.7], "spread": [2.8, 2.2, 1.9, 1.6]}, "log10_rate_per_site_per_second": {"r²SCAN+rVV10": [2.0, 1.4, 1.0, 0.7], "rev-vdW-DF2": [0.4, 0.1, -0.1, -0.2], "optB88-vdW": [2.0, 1.4, 1.0, 0.8], "HSE06-D3(BJ)": [3.1, 2.3, 1.8, 1.4], "ωB97M-V": [1.2, 0.8, 0.5, 0.3], "spread": [2.7, 2.2, 1.9, 1.6]}}]}, "run_times": ["relaxations with a learned potential, and not DFT, 2 runs (106 atoms): 1 to 26 s each on one shared H100.", "anneals by molecular dynamics, and relaxations with a learned potential, and not DFT, 2 runs (104 to 106 atoms): 24 to 66 s each on one shared H100.", "search for poses with the learned potential PET-MAD-S 1.6.0 and D3 (106 atoms): 1,383 s on 16 vCPUs (AMD EPYC).", "r²SCAN+rVV10 relaxation in our DFT code, with the learned potential PET-MAD choosing the steps, 13 runs (101 to 106 atoms): 36 to 234 s each on 16 vCPUs (AMD EPYC, Intel Xeon).", "r²SCAN+rVV10 single point in our DFT code, with a search for lower electronic states, 11 runs (101 to 106 atoms): 41 to 197 s each on 16 vCPUs (AMD EPYC, Intel Xeon).", "r²SCAN+rVV10 relaxation of a molecule in our DFT code, with the learned potential PET-MAD choosing the steps, 2 runs (2 to 5 atoms): 21 to 40 s each on 8 vCPUs (AMD EPYC, Intel Xeon).", "r²SCAN+rVV10 single point of a molecule in our DFT code, with a search for lower electronic states, 2 runs (2 to 5 atoms): 16 to 69 s each on 8 vCPUs (AMD EPYC, Intel Xeon).", "search for the step's paths with the learned potential PET-MAD and D3(BJ) (106 atoms): 7,165 s on 16 vCPUs (AMD EPYC).", "first guesses at the step's saddles with the learned potential PET-MAD and D3(BJ) (106 atoms): 277 s on 16 vCPUs (Intel Xeon).", "searches for saddles and their ends with a learned potential, and not DFT, 3 runs (106 atoms): 41 to 266 s each on one shared H100.", "checks of the proposed structures with the learned potential PET-MAD and D3(BJ) (106 atoms): 522 s on 8 vCPUs (AMD EPYC).", "r²SCAN+rVV10 search for saddles and their ends in our DFT code, with the learned potential PET-MAD choosing the steps (106 atoms): 804 s on 32 vCPUs (AMD EPYC).", "rev-vdW-DF2 single point of a molecule in our DFT code, with a search for lower electronic states, 2 runs (2 to 5 atoms): 23 to 45 s each on 8 vCPUs (AMD EPYC, Intel Xeon).", "optB88-vdW single point of a molecule in our DFT code, with a search for lower electronic states, 2 runs (2 to 5 atoms): 23 to 45 s each on 8 vCPUs (AMD EPYC, Intel Xeon).", "HSE06-D3(BJ) single point of a molecule in our DFT code, with a search for lower electronic states (5 atoms): 22 s on 16 vCPUs (AMD EPYC).", "ωB97M-V single point of a molecule in our DFT code, with a search for lower electronic states (5 atoms): 31 s on 16 vCPUs (AMD EPYC).", "HSE06-D3(BJ) single point of a molecule in our DFT code, with a search for lower electronic states (2 atoms): 26 s on 8 vCPUs (AMD EPYC).", "ωB97M-V single point of a molecule in our DFT code, with a search for lower electronic states (2 atoms): 48 s on 8 vCPUs (AMD EPYC).", "rev-vdW-DF2 single point in our DFT code, with a search for lower electronic states, 4 runs (101 to 106 atoms): 30 to 52 s each on 16 vCPUs (AMD EPYC).", "optB88-vdW single point in our DFT code, with a search for lower electronic states, 4 runs (101 to 106 atoms): 28 to 146 s each on 16 vCPUs (AMD EPYC, Intel Xeon).", "HSE06-D3(BJ) single point in our DFT code, with a search for lower electronic states (101 atoms): 16 s on one H200.", "ωB97M-V single point in our DFT code, with a search for lower electronic states (101 atoms): 32 s on one H200.", "rev-vdW-DF2 single points on 4 structures in our DFT code, with a search for lower electronic states (106 atoms): 608 s on 16 vCPUs (Intel Xeon).", "optB88-vdW single points on 4 structures in our DFT code, with a search for lower electronic states (106 atoms): 219 s on 16 vCPUs (AMD EPYC).", "HSE06-D3(BJ) single points on 4 structures in our DFT code, with a search for lower electronic states (106 atoms): 730 s on 16 vCPUs (AMD EPYC).", "ωB97M-V single points on 4 structures in our DFT code, with a search for lower electronic states (106 atoms): 2,045 s on 16 vCPUs (AMD EPYC).", "r²SCAN+rVV10 force constants by finite differences in our DFT code, 7 runs (101 to 106 atoms): 179 to 1,449 s each on 16 vCPUs (AMD EPYC, Intel Xeon).", "r²SCAN+rVV10 force constants by finite differences in our DFT code, 2 runs (2 to 5 atoms): 103 to 434 s each on 8 vCPUs (Intel Xeon).", "HSE06-D3(BJ) single point in our DFT code, with a search for lower electronic states, 3 runs (101 to 106 atoms): 217 to 445 s each on 16 vCPUs (AMD EPYC, Intel Xeon).", "ωB97M-V single point in our DFT code, with a search for lower electronic states, 3 runs (101 to 106 atoms): 514 to 719 s each on 16 vCPUs (AMD EPYC, Intel Xeon).", "r²SCAN+rVV10 search for saddles and their ends in our DFT code, with the learned potential PET-MAD choosing the steps, 2 runs (106 atoms): 309 to 462 s each on 16 vCPUs (AMD EPYC, Intel Xeon)."]}